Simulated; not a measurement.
{"formula": "Ba3Cr2O8", "space_group": "R-3m", "property": "relaxed structure and ground state", "method": {"name": "PBE+D3", "program": "dft", "in_general": "The crystal is relaxed with density functional theory in a plane-wave PAW code, using PBE+D3, with spin. That is PBE, a GGA functional, with the D3(BJ) correction for dispersion forces. DFT starts from a learned potential's guess (PET-MAD or PET-OMat) where that lies near the starting structure, and from the starting structure too where the guess goes far. A few collinear magnetic orders are tried wherever a moment survives, and the relaxation keeps the starting symmetry unless such an order lowers it. All this is at 0 K, for perfectly ordered crystals, without zero-point energy, spin–orbit coupling or a Hubbard U.", "caveats": ["The ground state's runs didn't search the filling of the open d or f shell, so a state of lower energy, perhaps with a gap, may have been missed."]}, "values": {"volume_Å3_per_atom": 15.66, "density_g_per_cm3": 5.25, "formation_energy_eV_per_atom": -2.579, "band_gap_eV": 0.0, "magnetic_order": "ferromagnetic", "net_spin_moment_μB_per_formula_unit": 2.0, "largest_atomic_spin_moment_μB": 0.72}, "structure": {"cell": {"a": 5.746, "c": 21.359}, "sites": [["Ba", "3a", 0, 0, 0], ["Ba", "6c", 0, 0, 0.2061], ["Cr", "6c", 0, 0, 0.407], ["O", "6c", 0, 0, 0.3278], ["O", "18h", 0.1615, 0.8385, 0.5655]], "relaxed_in": "PBE+D3", "starting_structure": "a measured one from the Crystallography Open Database", "before_relaxation": {"space_group": "R-3m", "cell": {"a": 5.745, "c": 21.388}, "sites": [["Ba", "3a", 0, 0, 0], ["Ba", "6c", 0, 0, 0.2059], ["Cr", "6c", 0, 0, 0.407], ["O", "6c", 0, 0, 0.3287], ["O", "18h", 0.1617, 0.8383, 0.5654]]}}, "measured": ["Measured at an unlisted temperature: a = 5.745 Å and c = 21.388 Å (Aczel et al., Acta Crystallographica E, 2007; COD 2216715). The relaxed volume is 0.1% smaller. In the measured cell, the relaxed fractional coordinates put every atom within 0.02 Å of its measured place."], "notes_on_the_results": {"notes": ["Relaxed Ba₃Cr₂O₈: space group R-3m, 13 atoms in the primitive cell, 15.66 Å³ per atom, 5.25 g/cm³", "Neighbours: Ba1 has 12 O (6 at 2.76 and 6 at 3.32 Å). Ba2 has 10 O (1 at 2.60, 3 at 2.82 and 6 at 2.93 Å). Cr has 4 O (1 at 1.69 and 3 at 1.71 Å) [CrO₄ tetrahedron]. O1 has 1 Cr at 1.69 Å and 4 Ba (1 at 2.60 and 3 at 3.32 Å). O2 has 1 Cr at 1.71 Å and 4 Ba (1 at 2.76, 1 at 2.82 and 2 at 2.93 Å). The shortest Ba–Cr distance is 3.51 Å, Ba–Ba 3.72 Å and Cr–Cr 3.97 Å.", "Formation energy: −2.579 eV per atom, from bcc Ba (space group Im-3m), antiferromagnetic bcc Cr (space group Im-3m) and O₂ molecules.", "Magnetism: ferromagnetic, with a net moment of 2.00 μB per formula unit (μ₀M = 0.115 T). The moments within atomic spheres, whose radii are about 0.4 of each atom's shortest bond and so grow with it, are Cr 0.72 μB.", "This is the lowest state found from 19 collinear starts. On the structure relaxed from parallel spins, rougher runs with fewer k-points give the states these energies in meV per Cr, by the share of Cr–Cr pairs that are opposed: parallel, 0; all at 3.97 Å and none at 4.57 Å, +7.6; none at 3.97 Å and all at 4.57 Å, +7.8; all at 3.97 Å and all at 4.57 Å, +11.1. With the full k-points, and relaxed only where that promised a gain, the best other state lies 7.5 meV per Cr higher. The list leaves out further states, from +13.4 up.", "The Cr ions lie on a symmetry axis with their d level partly filled. Uniform strains that split it led to no clearly lower state, but no run started from a Jahn–Teller distortion that alternates from ion to ion. So PBE+D3 could have missed a gap that needs such a distortion, or an order of the orbitals or charges.", "Band gap (PBE+D3): none, so it is a metal. The density of states at the Fermi level, averaged over about 0.1 eV, is 0.89 per eV per atom. Its spin polarisation is 100%, in favour of the majority spin. It is a half-metal: the minority spin has a gap of 3.56 eV, with the Fermi level 2.82 eV above the gap's lower edge."]}, "run_times": {"this_calculation": ["PBE+D3 single point, 19 runs: from 5 s (13 atoms, 108 k-points, light settings) to 35 s (13 atoms, 256 k-points, spin-polarised, light settings) on 4 vCPUs, summing to 3.9 min.", "PBE+D3 single point, 9 runs (spin-polarised): from 5 s (26 atoms, 64 k-points, light settings) to 61 s (26 atoms, 392 k-points) on 16 vCPUs, summing to 2.5 min.", "PBE+D3 relaxation, 3 runs (13 atoms, spin-polarised): from 23 s (196 k-points, 7 steps) to 74 s (486 k-points, 2 steps) on 16 vCPUs (AMD EPYC), summing to 2.6 min.", "PBE+D3 single point with band energies, 3 runs (13 atoms, 784 k-points, spin-polarised): from 11 s (bands at 42 k-points) to 16 s (bands at 151 k-points) on 16 vCPUs (AMD EPYC), summing to 40 s.", "s-dftd3, D3 dispersion energies at several volumes (13 atoms): 1 s on 4 vCPUs (AMD EPYC).", "Together these used 1.8 vCPU-hours."]}}